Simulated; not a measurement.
{"molecule": "Ni(CO)(PH3)", "what": "The cross section and rate for the ionisation of carbonyl(phosphine)nickel by electrons, with its polarisability, in the gas", "formula": "CH3NiOP", "ligands": {"CO": "carbonyl", "PH3": "phosphine"}, "about": "Each species is calculated as one molecule in vacuum, in its lowest form found. Molecules are chosen to fill series, and some have never been made.", "series": ["The ions of M(CO)(PH3), in the gas", "The ions of Ni(CO)L (L neutral), in the gas", "The ions of Ni(CO)ₙ(PH3), in the gas"], "method": {"structure": "The lowest form found of the neutral, a singlet, from starts that the learned potential OrbMol-v2 proposed. It was relaxed in ωB97X-D3(BJ), in PySCF.", "cross_section": "The binary-encounter-Bethe (BEB) model of Kim and Rudd (Phys. Rev. A 50, 3954), a formula with no fitted constant, on the binding and kinetic energies of Hartree–Fock orbitals from PySCF 2.15.1. Those are in def2-TZVP. The level with the largest share (97%) of the orbital that ωB97X-D3(BJ)'s ion lacks is moved to ωB97M-V's vertical ionisation energy, as is any that lies above that, and the others keep Hartree–Fock's energies, which are often too deep. The rates depend strongly on those levels, so they're rougher than the peak. It's the total over all the ions that a collision gives, but leaves out excitation followed by autoionisation. Orbitals of like energies are listed together. Atoms beyond Ne have that basis uncontracted, and SBKJC core potentials, after Huo and Kim (Chem. Phys. Lett. 319, 576). Ionisation from those cores is left out.", "on_G₀W₀'s_levels": "The same sum, on ωB97X-D3(BJ)'s orbitals in that basis, with their binding energies from PySCF's G₀W₀ (density-fitted, by analytic continuation), and with no level moved. Each estimates a band of the photoelectron spectrum, without spin–orbit coupling, though beyond about 20 eV a real band often breaks up into satellites. Levels that DFT puts deeper than 40 eV only keep DFT's energies, and are marked so. A level's make-up is Löwdin's, in the free atoms' orbitals.", "dipole_and_polarisability": "ωB97M-V without its VV10 term, in PySCF, with all electrons in x2c-TZVPPall and diffuse functions. The polarisability is the electronic part alone, from the dipole in small static fields."}, "checks_against_measurements": ["On 1 measured peak cross section of a transition metal's compound, BEB on Hartree–Fock's levels is off by 0.30 Å² (2.0%), but that is too few to judge. BEB on G₀W₀'s levels is off by 9.7%.", "The rates, and the cross sections away from the peak, aren't checked.", "On 23 measured first photoelectron bands of transition metals' compounds (mostly closed shells), G₀W₀ is off by a mean of 0.25 eV (2.6%) and at most 0.7 eV, which passes the limit of 5% that was set beforehand. Their deeper levels aren't checked.", "On 16 measured polarisabilities (of hydrides, halides, three metallocenes and OsO4), ωB97M-V is off by a mean of 0.31 Å³ (3.6%), which passes the limit of 6% that was set beforehand, as do its trends. It had no case like this one, so this counts as unchecked."], "doubts": ["Some of these results are doubtful; see the notes after them."], "vertical_ionisation_energy_eV": {"ωB97M-V": 6.74, "PBE0-D3(BJ)": 6.75, "r²SCAN-D4": 7.34, "B2GP-PLYP-D3(BJ)": 8.1, "CCSD(T)": 7.19}, "Hartree–Fock_orbitals_[binding_eV,kinetic_eV,electrons]": [[7.9, 148.3, 2, "moved to the ionisation energy"], [9.6, 191.0, 4], [10.2, 223.7, 4], [12.3, 30.0, 2], [15.2, 17.9, 4], [16.8, 54.5, 4], [16.9, 61.1, 2], [21.3, 70.2, 2], [24.2, 10.7, 2], [40.4, 77.7, 2], [82.9, 125.1, 6], [128.7, 66.0, 2], [308.8, 436.2, 2], [561.4, 794.4, 2]], "BEB_cross_section_Å²": {"8 eV": 0.123, "10 eV": 0.35, "12 eV": 0.777, "15 eV": 1.61, "20 eV": 3.61, "30 eV": 6.81, "50 eV": 9.72, "70 eV": 10.6, "100 eV": 10.8, "200 eV": 9.39, "500 eV": 6.12, "1000 eV": 3.91}, "its_peak": {"eV": 90, "Å²": 10.8}, "BEB_rate_coefficient_for_Maxwellian_electrons_m³_per_s": {"kT = 2 eV": {"value": 4.9e-16, "with_the_methods'_highest_and_lowest_ionisation_energies": [2.9e-16, 4.9e-16]}, "kT = 3 eV": {"value": 2.8e-15, "with_the_methods'_highest_and_lowest_ionisation_energies": [2.1e-15, 2.8e-15]}, "kT = 5 eV": {"value": 1.5e-14, "with_the_methods'_highest_and_lowest_ionisation_energies": [1.3e-14, 1.5e-14]}, "kT = 10 eV": {"value": 7.1e-14, "with_the_methods'_highest_and_lowest_ionisation_energies": [6.6e-14, 7.1e-14]}}, "on_G₀W₀'s_levels": {"G₀W₀_levels_[binding_eV,kinetic_eV,electrons,make-up]": [[6.7, 224.7, 4, "98% Ni 3d"], [6.8, 162.5, 2, "68% Ni 3d, 25% Ni 4s"], [7.3, 190.0, 4, "84% Ni 3d"], [11.9, 26.8, 2, "65% P 3p"], [14.6, 17.6, 4, "49% H 1s, 46% P 3p"], [14.8, 62.9, 2, "23% C 2p, 23% O 2p"], [15.2, 55.2, 4, "66% O 2p, 29% C 2p"], [18.4, 69.9, 2, "50% O 2p, 22% C 2s"], [21.8, 10.7, 2, "58% P 3s, 37% H 1s"], [34.2, 78.8, 2, "58% O 2s"], [71.3, 125.0, 6, "100% Ni 3p", "DFT's"], [112.1, 65.8, 2, "98% Ni 3s", "DFT's"], [282.1, 435.4, 2, "99% C 1s", "DFT's"], [524.6, 793.7, 2, "100% O 1s", "DFT's"]], "BEB_cross_section_Å²": {"8 eV": 0.382, "10 eV": 1.11, "12 eV": 1.78, "15 eV": 2.94, "20 eV": 5.55, "30 eV": 9.28, "50 eV": 12.5, "70 eV": 13.4, "100 eV": 13.5, "200 eV": 11.6, "500 eV": 7.57, "1000 eV": 4.83}, "its_peak": {"eV": 86, "Å²": 13.5}, "BEB_rate_coefficient_for_Maxwellian_electrons_m³_per_s": {"kT = 2 eV": 1.2e-15, "kT = 3 eV": 5.6e-15, "kT = 5 eV": 2.5e-14, "kT = 10 eV": 1e-13}, "agreement": "Its first level, at 6.65 eV, is 2% below ωB97M-V's vertical ionisation energy without its spin–orbit shift. Its peak is 25% above that on Hartree–Fock's levels, and its rate at kT = 3 eV is 103% above theirs."}, "in_ωB97M-V": {"dipole_moment_D": 3.73, "mean_polarisability_Å³": 11.8}, "atoms_in_ωB97X-D3(BJ)_Å": "Ni 0.000 0.000 0.000; C -0.866 0.756 -1.304; O -1.416 1.288 -2.151; P 1.246 -0.539 1.690; H 2.637 -0.340 1.593; H 1.290 -1.851 2.206; H 1.048 0.128 2.914", "notes_on_the_results": {"doubts": ["ωB97M-V is 0.45 eV from CCSD(T) for the vertical ionisation energy, so the main value is unsure.", "CCSD(T) is unsure, since its triples move it by 0.92 eV for the vertical ionisation energy.", "The double hybrid lies 0.76 eV outside the other functionals' range for the vertical ionisation energy. Either side may be wrong, as where one determinant describes a species badly.", "In B2GP-PLYP-D3(BJ) and CCSD(T), Ni(CO)(PH3)⁺ at the neutral's structure slid away from the electronic state that it started in."]}, "run_times": ["ωB97X-D3(BJ) relaxations of a neutral species, with its vibrations, and its single points in four functionals and with spin–orbit coupling, and its ions at that structure, its Hartree–Fock orbitals and its dipole in small fields, in PySCF (7 atoms): 801 s on 4 vCPUs (AMD EPYC).", "ωB97X-D3(BJ) single points of a neutral and its cation, with the neutral's Hartree–Fock orbitals and G0W0 levels, in PySCF (7 atoms): 71 s on 4 vCPUs (Intel Xeon)."]}